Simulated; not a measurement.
{"step": "Al(CH3)* → Al* + CH3*", "face": "RhAl(110)", "about": "Part of a network of reactions for the thermal atomic layer deposition of RhAl on itself. The slab was cut from the crystal at rev-vdW-DF2's lattice (a = 2.990 Å), and is 6.4 Å thick, with its lowest 50% of atoms held and Al and Rh outermost. In rev-vdW-DF2 it had the lowest surface energy of 8 endings of 5 low-index faces that aren't polar, each in its smallest cell, at chemical potentials midway between those of the film's equilibria with its two neighbouring solids. In rev-vdW-DF2's tests of this slab with Cl, CO and an adatom, a finer k-mesh than the energies' moved an energy of adsorption by up to 0.04 eV (2.3%), a wider cell (where the site was the same) by 0.009 eV (0.5%), and more held layers by 0.06 eV (3.7%), where the percentages are of those energies' mean size.", "method": "Plane-wave PAW DFT in our DFT code. rev-vdW-DF2 made the structures and vibrations, from starts that learned potentials proposed, and r²SCAN+rVV10, optB88-vdW and RPBE are single points on those structures. optB88-vdW is close kin to rev-vdW-DF2, so their agreement shows little, and RPBE has no dispersion, so it binds large fragments too weakly. A star marks what is adsorbed. Each fragment is alone in its cell on a clean face, where a film that grows is crowded and rough. Energies are electronic, with no zero-point energy unless they say so. The slab is Al32Rh32, with its lowest 32 atoms held, in a cell of 1.01 nm² by 25 Å, with a dipole correction. Its k-mesh is 2×2 shifted for structures and 3×3 for energies, which are extrapolated from a Gaussian smearing of 0.2 eV. Each energy had a search for lower electronic states. rev-vdW-DF2's also tested for a magnet, and the other methods have spin only where it found one. Wavenumbers are with the slab held still, so by the reduced mass the stretch of a bond to one of its atoms is too low, by up to about half where that atom is much the lighter. Reactants and products are each at their lowest found, and apart, from runs that aren't among those timed here. Atoms count as bonded within 1.22 times the sum of their covalent radii plus 0.1 Å, and hollows of different stacking aren't told apart.", "search": "The learned potential PET-MAD began 18 scans and 40 guesses with the bonds half made, and refined the lowest, which it also tried at 24 other places. Another learned potential climbed from 32 copies of the lowest tops. DFT tried 3 of the lowest paths, and a lower one may exist. Moves between sites and conformers are taken to be faster than the step. One calculator jumped between all these structures, which is the likely cause of any warning on its trajectory's energy.", "known_errors": ["Against 15 barriers of small molecules on Ru, Rh, Ir and NiAl, derived from measurements (three are those of functionals that match molecular beams, one of them RPBE), the mean absolute error was 0.41 eV (46% of the mean size) in rev-vdW-DF2, 0.50 (55%) in r²SCAN+rVV10, 0.35 (39%) in optB88-vdW and 0.16 (18%) in RPBE. On average rev-vdW-DF2 put the 7 from the gas 0.56 eV (77%) too low, the 5 splittings on the surface 0.29 eV (31%) too low and the 3 recombinations 0.28 eV (22%) too high. In rev-vdW-DF2, 29 differences between them of over 0.2 eV (0.87 on average) were 58% off, and 86% had the right sign. So rev-vdW-DF2 missed our pass mark (0.2 eV and 25%, with differences under 50% off and 85% right in sign). RPBE met it. Trends between faces are barely tested. No measured case had a halogen, a precursor or a large ligand, or was on Mo or a silicide.", "In all 26 whole reactions that were checked against tabulated enthalpies (of metal halides, carbonyls and RuO₄), all four methods put the way from the gaseous precursor to the film too far uphill, by a mean 1.6 to 1.9 eV a molecule (47% to 57% of the mean size). Their spread doesn't show this error, and how it's shared among the steps is unknown.", "A random 162 steps were searched again on PET-MAD alone, about three times as hard and from another seed. In rev-vdW-DF2 its top was over 0.1 eV lower (about 14% of a typical barrier) in 24, and that much higher in 11. Only 10 of the lower ones were converged saddles that lead to the products, and those were at most 0.5 eV lower.", "As a test of the program alone, VASP made r²SCAN+rVV10 single points on the same structures for 1099 steps of smaller fragments without spin. Its barriers differed from our DFT code's by a mean 0.004 eV (0.6% of their mean size), and by at most 0.03."], "outcome": "The top is a saddle that was converged on DFT's forces, with a negative curvature along its mode. DFT relaxations from its two sides gave the structures before and after it. Those could stop at 0.05 eV/Å, so either may be a shelf and no true minimum.", "top_above_the_reactants_eV": {"rev-vdW-DF2": 1.46, "r²SCAN+rVV10": 1.58, "optB88-vdW": 1.47, "RPBE": 1.79, "range": "0.33 eV, 21% of their mean size (0.12 eV without RPBE)"}, "reaction_energy_eV": {"rev-vdW-DF2": 0.88, "r²SCAN+rVV10": 0.9, "optB88-vdW": 0.97, "RPBE": 1.29, "range": "0.41 eV, 41% of their mean size (0.09 eV without RPBE)", "signs": "agree"}, "rates": {"about": "By transition-state theory, at kT/h over the highest in free energy of the top and the two sides, with no tunnelling, diffusion or count of equivalent paths. Where two fragments meet, a constant is per site, and is to be multiplied by both coverages. The adsorbate's atoms vibrate harmonically on a rigid slab, with imaginary modes and those under 50 cm⁻¹ raised to that, which understates the entropy of what is loosely bound.", "°C": [200, 300, 400], "forward": {"rev-vdW-DF2_zero_point_change_to_the_top_eV": -0.05, "rev-vdW-DF2_prefactor_over_the_top_at_300_°C_per_s": "1.2e+12", "log10_rate_constant_per_s": {"rev-vdW-DF2": [-3.0, -0.4, 1.5], "r²SCAN+rVV10": [-4.3, -1.4, 0.6], "optB88-vdW": [-3.1, -0.4, 1.4], "RPBE": [-6.5, -3.2, -0.9], "range": [3.5, 2.8, 2.4], "range_without_RPBE": [1.3, 1.0, 0.9]}}, "backward": {"rev-vdW-DF2_zero_point_change_to_the_top_eV": -0.02, "rev-vdW-DF2_prefactor_over_the_top_at_300_°C_per_s": "2.3e+13", "log10_rate_constant_per_s": {"rev-vdW-DF2": [7.4, 8.5, 9.2], "r²SCAN+rVV10": [6.3, 7.6, 8.5], "optB88-vdW": [8.2, 9.2, 9.8], "RPBE": [8.3, 9.2, 9.9], "range": [2.0, 1.6, 1.4], "range_without_RPBE": [1.9, 1.6, 1.3]}}}, "in_rev-vdW-DF2": {"apart": {"Al(CH3)*": "Al to 2 Al and 2 Rh", "Al*": "Al to 2 Al and 2 Rh", "CH3*": "C to 1 Al and 2 Rh"}, "along_the_path": {"before": {"eV_against_the_top_on_the_structures_mesh": -1.41, "parting_Al1–C2_Å": 1.95, "bonded": "Al to 2 Al and 2 Rh"}, "top": {"eV_against_the_top_on_the_structures_mesh": 0.0, "parting_Al1–C2_Å": 2.71, "bonded": "Al to 2 Al and 2 Rh; C to 1 Al"}, "after": {"eV_against_the_top_on_the_structures_mesh": -0.39, "parting_Al1–C2_Å": 3.65, "bonded": "Al to 2 Al and 2 Rh; C to 1 Al and 2 Rh"}}, "at_the_top": {"bonds_to_the_slab_Å": {"Al1–Rh(s)": [2.4, 2.4], "Al1–Al(s)": [2.7, 2.91], "C2–Al(s)": [2.1]}, "own_bonds_Å": {"C2–H3": 1.1, "C2–H4": 1.12, "C2–H5": 1.1}, "bader_charge_e": 0.4, "bader_charges_e": {"Al1": 1.13, "C2": -0.66, "H3": 0.01, "H4": -0.09, "H5": 0.01}, "work_function_eV": {"clean": 5.05, "with_it": 4.54}, "d_band_centre_of_the_bonded_atoms_when_clean_eV": -1.61, "largest_move_of_a_slab_atom_Å": 0.17, "wavenumbers_cm-1": "159i 47i 123 147 200 291 375 536 591 1187 1323 1366 2728 2906 2962", "structure_Å": "Al1 0.00 0.00 1.75; C2 2.19 -1.54 2.16; H3 3.20 -1.17 2.38; H4 1.54 -1.08 2.95; H5 2.16 -2.63 2.39; Al(s) -1.85 1.31 -0.07; Al(s) 1.76 -1.24 0.12; Rh(s) 0.80 1.28 -0.12; Rh(s) -0.94 -1.18 -0.12"}}, "run_times": ["a search for a fragment's poses with the learned potential PET-MAD (69 atoms): 145 s on 16 vCPUs (AMD EPYC).", "a search for a step's saddles with the learned potential PET-MAD (69 atoms): 373 s on 16 vCPUs (AMD EPYC).", "rev-vdW-DF2 search for a saddle and its ends in our DFT code, with the learned potential PET-MAD choosing the steps, 2 runs (69 atoms): 351 to 500 s each on 16 vCPUs (AMD EPYC).", "rev-vdW-DF2 relaxation of a slab in our DFT code (64 atoms): 21 s on 16 vCPUs (AMD EPYC).", "rev-vdW-DF2 single point on a slab in our DFT code, with a search for lower electronic states, 3 runs (64 to 69 atoms): 12 to 156 s each on 16 vCPUs (AMD EPYC).", "r²SCAN+rVV10 single point on a slab in our DFT code, with a search for lower electronic states, 2 runs (64 to 69 atoms): 72 to 182 s each on 16 vCPUs (AMD EPYC, Intel Xeon).", "optB88-vdW single point on a slab in our DFT code, with a search for lower electronic states, 2 runs (64 to 69 atoms): 21 to 46 s each on 16 vCPUs (AMD EPYC).", "RPBE single point on a slab in our DFT code, with a search for lower electronic states, 2 runs (64 to 69 atoms): 18 to 37 s each on 16 vCPUs (AMD EPYC, Intel Xeon).", "searches for saddles and their ends with a learned potential, and not DFT (69 atoms): 21 s on one shared H100.", "rev-vdW-DF2 force constants of an adsorbate by finite differences in our DFT code (69 atoms): 306 s on 16 vCPUs (AMD EPYC)."]}